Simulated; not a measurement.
{"formula": "SrZn(CN2)2", "space_group": "Cmcm", "property": "electronic permittivity and Born charges", "method": {"name": "HSE06 perturbation theory, with the ions held, on the structure from r²SCAN", "program": "dft", "known_error": "In our tests of HSE06 on 19 crystals without moments, the electronic permittivity was typically 2% from the measured one, and at worst 35% too low."}, "notes": ["The indices and the reflectance, at normal incidence, hold well below the gap and above the vibrations, and the polarisability is by Clausius and Mossotti's relation. A single permittivity is a mean over directions, and the single index and the reflectance follow from the mean electronic permittivity. The principal indices are listed lowest first, and the birefringence is their spread.", "Tensors have x along a and y in the plane of a and b, and a Born tensor is that of the atom at its site's listed position, with a row for each direction of the field. An element's sites are numbered in the structure's order.", "The remaining notes are on the crystal's structure and ground state.", "The gap in r²SCAN is typically 20 to 30% too narrow, by our tests."], "caution": "Some of these results are doubtful; see the notes after them.", "structure": {"cell": {"a": 3.601, "b": 19.968, "c": 6.367}, "sites": [["Sr", "4c", 0, 0.3783, 0.25], ["Zn", "4c", 0, 0.1199, 0.25], ["C", "4a", 0, 0, 0], ["C", "4c", 0, 0.7289, 0.25], ["N", "4c", 0, 0.6659, 0.25], ["N", "4c", 0, 0.7889, 0.25], ["N", "8f", 0, 0.0613, 0.506]], "relaxed_in": "r²SCAN", "starting_structure": "a calculated one from the Open Quantum Materials Database"}, "values": {"electronic_permittivity": 3.27, "refractive_index": 1.81, "principal_refractive_indices": [1.612, 1.64, 2.127], "birefringence": 0.515, "reflectance_below_the_gap": 0.083, "electronic_polarisability_Å3_per_formula_unit": 11.8, "electronic_permittivity_tensor": [[2.69, 0, 0], [0, 4.52, 0], [0, 0, 2.6]], "born_charges_e": [{"site": "Sr", "mean": 2.68, "tensor": [[2.62, 0, 0], [0, 3.09, 0], [0, 0, 2.32]]}, {"site": "Zn", "mean": 2.24, "tensor": [[2.08, 0, 0], [0, 2.78, 0], [0, 0, 1.87]]}, {"site": "C1", "mean": 1.59, "tensor": [[-0.04, 0, 0], [0, 4.88, -0.36], [0, 0.18, -0.08]]}, {"site": "C2", "mean": 1.63, "tensor": [[-0.13, 0, 0], [0, 4.95, 0], [0, 0, 0.07]]}, {"site": "N1", "mean": -2.14, "tensor": [[-1.48, 0, 0], [0, -3.94, 0], [0, 0, -0.99]]}, {"site": "N2", "mean": -1.92, "tensor": [[-1.06, 0, 0], [0, -3.97, 0], [0, 0, -0.73]]}, {"site": "N3", "mean": -2.04, "tensor": [[-0.99, 0, 0], [0, -3.89, -0.07], [0, 0.22, -1.22]]}]}, "ground_state": {"method": "r²SCAN", "program": "dft", "energy_above_hull_meV_per_atom": 0, "magnetic_order": "none"}, "notes_on_the_results": {"notes": ["The structure's stability wasn't tested in HSE06. In r²SCAN a vibration at Γ is imaginary, at 43i cm⁻¹."]}, "run_times": {"this_property": ["HSE06 single point (16 atoms, 20 k-points): 14 s on 16 vCPUs (Intel Xeon).", "HSE06 DFPT permittivity and Born charges with their ground state (16 atoms, 20 k-points, further k-points of its own for the field's response): 76 s on 16 vCPUs (Intel Xeon).", "Together these used 24 vCPU-minutes."]}}